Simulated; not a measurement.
{"material": "amorphous SiO₂/largely crystalline HfO₂ with an oxide layer of 75% Tc and 25% Ba", "family": "dipole layers between amorphous silica and largely crystalline hafnia", "design": {"dopant": "Tc", "codopant": "Ba", "share": 25}, "added_cations_1e14_per_cm2": {"Ba": 1.81, "Tc": 5.44}, "method": "Learned potentials made this structure. NEP89 quenched the two films, and PET-MAD relaxed them, and then, with every mass set to 25 u, melted the middle of the stack at 5000 K, held it at 3200 K for 4.5 ps, cooled it to 1400 K in 9 ps and then to 100 K, and relaxed it. r²SCAN at 500 eV (PAW, Γ point, dipole correction) then relaxed it for up to 12 steps, towards 0.12 eV/Å. Atoms tagged 0 stayed where the potentials put them, and those tagged 2 moved as one body. The undoped stacks' and crystalline oxides' values were calculated beforehand in the DFT code, with the same PAW files. A threshold shift is the vacuum step of a blank, which is the same stack with a layer of HfO₂, less this stack's. In trials with Tc alone, no chain of bonds joined the silica to the hafnia in 8 of 11 cells. The shift of such a cell is that of two separate faces with the oxide between them, and not of a bonded gate stack.", "check_against_measurements": "This method missed its check: for six elements, differences between mean shifts were 0.32 V off, where 0.25 was allowed and predicting no change gives 0.44. That supports a large change's direction, and not its size. The other quantities are unchecked. No measured shift was compared for Ba. No measured shift was compared for Tc.", "limits": "There is no silicon channel, gate metal or fixed charge, and the layer was put at the interface by hand. The potentials have no explicit long-range electrostatics. PET-MAD's energies favour large dipoles more than r²SCAN's do, so it probably exaggerates differences between layers. The slab's free faces can set its gap. The melt's height is fixed by an assumed volume for each oxide, which the added thickness mostly repeats.", "note": "This is one small glass. Its step scatters from glass to glass by 0.6 to 1.2 V, depending on the layer, so only the mean of many is a prediction. A state's shares are as the DFT code divides it among the atoms, and another division would give other shares.", "zero_of_the_shifts": "The blank only adds HfO₂ to HfO₂, which should shift nothing, yet its vacuum step lies 0.26 ± 0.05 V from that of the stack with no layer, for an unknown cause. So the zero of these shifts is unsure by about that much, and those from the blank were mostly more negative than the measured ones.", "left_out_of_the_mean_because": "the gap was under 0.2 eV", "r2SCAN": {"vacuum_step_hafnia_less_silica_eV": -0.493, "slab_gap_eV": 0.05, "highest_filled_state_shares": {"O": 0.4, "Si": 0.01, "Hf": 0.03, "Ba": 0.0, "Tc": 0.56}, "lowest_empty_state_shares": {"O": 0.45, "Si": 0.0, "Hf": 0.04, "Ba": 0.0, "Tc": 0.51}, "threshold_shift_V": -1.147, "largest_force_left_eV_per_angstrom": 0.23, "dopants": {"Ba": {"effective_coordination_number": 6.5, "oxygen_bond_angstrom": 2.78, "share_of_its_oxygens_on_Si": 0.21, "share_of_its_oxygens_on_Hf": 0.21}, "Tc": {"effective_coordination_number": 3.96, "oxygen_bond_angstrom": 1.733, "share_of_its_oxygens_on_Si": 0.04, "share_of_its_oxygens_on_Hf": 0.4}}, "Si_O_Si_bridges": 46, "oxygens_on_one_Si": 4, "O_O_bonds": 1}, "structure_from_the_learned_potentials": {"cell_angstrom": [10.5, 10.5, 32.0], "elements": "O O Si O Si O Si O O O O Si O Si O O Si O O O O O O Si O O O O Si O O O Si Si Si O O Si O O Si O Si O O Si Si O O Si O Si Si O Si Si O O O O O O O O O O O Si O O Si Si O O Hf Hf O O O Hf Hf O O O O Hf Hf O Hf O Hf Hf O O O O O O O Hf Hf O O O O O O O O O Hf Hf O O O Hf Hf O O Hf O Hf O O O O Hf O Hf Hf O Hf Hf O O O O O Hf O Hf O O O O O O Ba O Tc Ba Tc Tc O Tc O O O O Tc Tc O O O O O O O O O O O O O O", "tags": "0000110011101101010100000011000010000101101100111010111101000110010010101112212211121221222121112122111121111221121212222122211122211222121212211111111111111111111111111111111", "positions_angstrom": [[2.664, 7.051, 7.623], [5.564, 3.476, 8.095], [6.219, 0.589, 7.124], [2.446, 10.055, 9.034], [4.659, 4.158, 11.832], [6.882, 10.147, 10.583], [6.163, 3.412, 6.594], [1.375, 8.033, 5.59], [5.634, 0.336, 12.955], [6.756, 6.717, 10.21], [9.865, 6.523, 12.363], [8.824, 4.387, 7.412], [5.065, 5.723, 11.922], [7.402, 2.874, 12.163], [7.292, 1.156, 8.237], [1.284, 5.856, 10.743], [5.41, 6.345, 6.101], [4.126, 7.151, 9.953], [6.736, 7.254, 5.791], [1.35, 0.146, 9.778], [0.376, 8.959, 7.842], [8.032, 5.595, 8.092], [9.531, 3.603, 8.652], [0.558, 3.048, 8.674], [3.46, 4.846, 8.673], [6.916, 9.828, 6.39], [5.879, 3.36, 12.582], [7.694, 2.092, 10.736], [0.179, 8.973, 6.243], [4.008, 6.889, 5.406], [3.392, 2.081, 8.695], [5.607, 4.732, 5.777], [1.554, 4.324, 11.324], [7.649, 8.38, 6.582], [3.836, 6.4, 8.55], [9.908, 4.815, 6.272], [5.872, 1.86, 6.128], [6.972, 0.572, 13.921], [5.21, 6.528, 7.699], [0.322, 8.43, 10.535], [9.627, 4.947, 12.916], [7.77, 8.082, 8.192], [5.373, 6.991, 10.988], [7.64, 9.646, 13.24], [9.162, 8.438, 5.944], [3.307, 0.58, 8.072], [7.927, 6.78, 9.123], [0.765, 10.03, 14.41], [9.332, 6.566, 9.853], [0.934, 4.253, 6.166], [3.017, 4.132, 12.016], [4.21, 3.451, 8.958], [7.804, 0.755, 9.768], [7.81, 1.839, 13.354], [0.127, 9.595, 9.366], [6.408, 9.675, 12.064], [0.987, 2.714, 5.544], [4.809, 3.428, 10.423], [1.383, 4.032, 7.695], [1.86, 5.415, 5.533], [4.829, 0.07, 7.82], [1.212, 3.24, 10.154], [9.26, 10.48, 9.6], [2.594, 0.757, 6.617], [7.766, 3.491, 6.612], [8.361, 4.197, 12.236], [0.278, 0.039, 5.737], [2.464, 6.873, 6.003], [5.574, 8.309, 11.909], [0.528, 1.597, 7.926], [0.012, 6.877, 10.865], [1.073, 1.298, 6.396], [5.11, 1.549, 20.811], [0.053, 2.096, 20.746], [10.023, 3.904, 16.078], [2.322, 8.614, 26.173], [0.852, 8.616, 24.779], [5.918, 6.633, 18.708], [8.823, 8.625, 24.572], [2.324, 1.612, 26.172], [1.641, 9.281, 20.586], [10.288, 8.687, 20.979], [1.504, 7.44, 19.241], [1.177, 10.365, 26.593], [8.526, 6.54, 19.081], [2.324, 5.11, 26.17], [10.24, 3.363, 25.057], [2.516, 1.63, 13.787], [7.577, 5.115, 26.157], [3.622, 6.862, 26.543], [4.986, 6.864, 25.067], [3.753, 4.984, 22.502], [3.62, 10.363, 26.548], [4.856, 3.351, 23.006], [7.813, 3.118, 21.771], [4.939, 10.372, 22.983], [8.823, 1.614, 24.575], [7.232, 9.093, 18.618], [0.855, 5.112, 24.774], [4.984, 10.364, 25.07], [5.051, 8.59, 22.133], [9.509, 5.125, 14.508], [6.972, 8.52, 21.756], [1.353, 0.051, 19.121], [3.569, 8.618, 24.587], [3.07, 2.327, 18.88], [1.976, 5.633, 21.96], [4.782, 6.748, 22.905], [2.647, 3.131, 21.893], [6.099, 8.615, 24.774], [4.988, 3.363, 25.066], [0.17, 6.011, 19.105], [10.117, 3.542, 22.921], [6.101, 1.612, 24.78], [6.741, 3.87, 19.241], [10.242, 6.864, 25.056], [3.789, 1.496, 22.346], [8.874, 6.867, 26.525], [6.431, 10.362, 26.592], [7.576, 8.615, 26.158], [8.827, 5.116, 24.572], [8.653, 5.042, 22.444], [1.176, 3.364, 26.594], [8.872, 10.367, 26.535], [3.573, 1.611, 24.586], [3.733, 8.61, 20.65], [0.895, 1.98, 18.924], [9.756, 8.423, 17.605], [7.578, 1.613, 26.163], [10.238, 10.367, 25.06], [3.621, 3.359, 26.542], [8.878, 8.707, 22.338], [6.902, 1.938, 20.34], [6.101, 5.115, 24.772], [6.432, 3.367, 26.588], [1.179, 6.861, 26.588], [4.585, 5.078, 20.524], [8.871, 3.366, 26.528], [0.986, 4.032, 21.382], [3.573, 5.11, 24.586], [9.281, 1.64, 22.309], [0.855, 1.615, 24.778], [6.433, 6.866, 26.586], [8.046, 0.581, 21.184], [3.914, 5.19, 14.496], [6.847, 0.672, 15.519], [0.309, 1.15, 12.231], [3.757, 8.116, 18.106], [10.423, 2.267, 14.775], [8.182, 7.87, 17.954], [9.727, 8.0, 14.782], [6.172, 5.392, 19.863], [2.731, 5.428, 15.662], [1.896, 6.892, 15.323], [8.192, 1.438, 16.766], [1.61, 4.074, 15.706], [4.345, 0.166, 17.45], [1.134, 4.161, 19.349], [2.35, 0.218, 21.801], [3.492, 1.649, 17.318], [0.902, 1.151, 13.805], [7.063, 5.786, 21.326], [4.365, 2.752, 16.399], [3.498, 5.635, 17.182], [9.916, 10.375, 22.99], [8.104, 3.067, 16.017], [9.902, 2.44, 17.675], [0.481, 4.144, 12.527], [9.437, 6.854, 22.927], [10.253, 5.476, 17.244], [9.828, 5.228, 20.858], [7.554, 7.431, 16.417], [7.332, 1.386, 18.326], [9.255, 0.185, 16.405], [1.901, 1.404, 16.706]]}, "structure_after_r2SCAN": {"cell_angstrom": [10.5, 10.5, 32.0], "elements": "O O Si O Si O Si O O O O Si O Si O O Si O O O O O O Si O O O O Si O O O Si Si Si O O Si O O Si O Si O O Si Si O O Si O Si Si O Si Si O O O O O O O O O O O Si O O Si Si O O Hf Hf O O O Hf Hf O O O O Hf Hf O Hf O Hf Hf O O O O O O O Hf Hf O O O O O O O O O Hf Hf O O O Hf Hf O O Hf O Hf O O O O Hf O Hf Hf O Hf Hf O O O O O Hf O Hf O O O O O O Ba O Tc Ba Tc Tc O Tc O O O O Tc Tc O O O O O O O O O O O O O O", "tags": "0000110011101101010100000011000010000101101100111010111101000110010010101112212211121221222121112122111121111221121212222122211122211222121212211111111111111111111111111111111", "positions_angstrom": [[2.664, 7.051, 7.623], [5.564, 3.476, 8.095], [6.219, 0.589, 7.124], [2.446, 10.055, 9.034], [4.65, 4.156, 11.836], [6.844, 10.099, 10.49], [6.163, 3.412, 6.594], [1.375, 8.033, 5.59], [5.554, 0.351, 12.804], [6.696, 6.694, 10.18], [9.861, 6.48, 12.4], [8.824, 4.387, 7.412], [5.054, 5.722, 11.942], [7.377, 2.84, 12.166], [7.292, 1.156, 8.237], [1.237, 5.846, 10.717], [5.41, 6.345, 6.101], [4.08, 7.134, 9.956], [6.736, 7.254, 5.791], [1.347, 0.127, 9.774], [0.376, 8.959, 7.842], [8.032, 5.595, 8.092], [9.531, 3.603, 8.652], [0.558, 3.048, 8.674], [3.46, 4.846, 8.673], [6.916, 9.828, 6.39], [5.865, 3.357, 12.578], [7.65, 2.057, 10.731], [0.179, 8.973, 6.243], [4.008, 6.889, 5.406], [3.392, 2.081, 8.695], [5.607, 4.732, 5.777], [1.544, 4.324, 11.301], [7.649, 8.38, 6.582], [3.836, 6.4, 8.55], [9.908, 4.815, 6.272], [5.872, 1.86, 6.128], [6.851, 0.517, 13.837], [5.21, 6.528, 7.699], [0.299, 8.414, 10.53], [9.629, 4.888, 12.921], [7.77, 8.082, 8.192], [5.329, 6.975, 10.984], [7.541, 9.622, 13.141], [9.162, 8.438, 5.944], [3.307, 0.58, 8.072], [7.892, 6.775, 9.127], [0.488, 9.863, 13.744], [9.262, 6.578, 9.913], [0.934, 4.253, 6.166], [3.009, 4.161, 11.966], [4.21, 3.451, 8.958], [7.792, 0.732, 9.76], [7.732, 1.794, 13.356], [0.109, 9.576, 9.367], [6.339, 9.665, 11.969], [0.987, 2.714, 5.544], [4.816, 3.441, 10.417], [1.383, 4.032, 7.695], [1.86, 5.415, 5.533], [4.829, 0.07, 7.82], [1.222, 3.227, 10.14], [9.246, 10.46, 9.571], [2.594, 0.757, 6.617], [7.766, 3.491, 6.612], [8.36, 4.148, 12.235], [0.278, 0.039, 5.737], [2.464, 6.873, 6.003], [5.491, 8.309, 11.866], [0.528, 1.597, 7.926], [-0.025, 6.868, 10.894], [1.073, 1.298, 6.396], [4.746, 0.879, 20.537], [-0.284, 1.435, 20.611], [9.906, 3.608, 16.014], [1.906, 7.915, 25.988], [0.436, 7.918, 24.594], [5.835, 5.952, 18.595], [8.406, 7.926, 24.387], [1.908, 0.913, 25.987], [1.426, 8.674, 20.333], [10.146, 7.927, 20.844], [1.4, 6.919, 19.001], [0.76, 9.666, 26.408], [8.527, 6.448, 19.105], [1.907, 4.411, 25.985], [9.824, 2.664, 24.872], [2.243, 1.438, 13.043], [7.16, 4.417, 25.972], [3.205, 6.164, 26.358], [4.57, 6.166, 24.882], [3.349, 4.319, 22.327], [3.204, 9.664, 26.363], [4.504, 2.704, 22.798], [7.441, 2.41, 21.513], [4.588, 9.704, 22.798], [8.407, 0.916, 24.39], [6.553, 8.515, 18.522], [0.439, 4.414, 24.589], [4.568, 9.665, 24.884], [4.786, 7.908, 22.005], [9.543, 4.984, 14.521], [6.703, 7.811, 21.622], [1.154, -0.514, 18.872], [3.152, 7.919, 24.402], [2.618, 1.822, 18.163], [1.575, 5.008, 21.75], [4.401, 6.058, 22.726], [2.252, 2.469, 21.817], [5.682, 7.917, 24.588], [4.571, 2.664, 24.882], [0.035, 5.525, 19.173], [9.671, 2.844, 22.762], [5.684, 0.914, 24.595], [6.239, 3.151, 19.058], [9.825, 6.166, 24.87], [3.496, 0.84, 22.132], [8.457, 6.169, 26.34], [6.014, 9.663, 26.406], [7.159, 7.917, 25.974], [8.41, 4.418, 24.387], [8.227, 4.331, 22.248], [0.76, 2.666, 26.408], [8.455, 9.668, 26.35], [3.156, 0.912, 24.401], [3.519, 8.011, 20.499], [0.668, 1.419, 18.839], [9.21, 8.665, 17.677], [7.162, 0.914, 25.978], [9.822, 9.668, 24.875], [3.204, 2.661, 26.358], [8.624, 7.98, 22.139], [6.573, 1.224, 20.07], [5.684, 4.417, 24.588], [6.015, 2.669, 26.403], [0.762, 6.163, 26.403], [4.044, 4.47, 20.275], [8.455, 2.667, 26.343], [0.585, 3.36, 21.303], [3.156, 4.412, 24.401], [8.887, 0.935, 22.105], [0.438, 0.917, 24.593], [6.016, 6.167, 26.401], [7.707, -0.132, 20.943], [3.854, 4.789, 14.451], [6.626, 0.488, 15.418], [-0.217, 1.243, 11.894], [3.79, 7.68, 17.978], [10.424, 2.114, 14.545], [7.895, 7.624, 17.964], [9.78, 7.88, 14.938], [5.677, 4.657, 19.703], [2.774, 5.004, 15.72], [2.015, 6.55, 15.56], [8.149, 1.101, 16.549], [1.579, 3.729, 15.79], [4.307, -0.29, 17.234], [0.869, 3.559, 19.318], [2.037, -0.374, 21.558], [3.344, 1.046, 16.74], [0.632, 1.037, 13.33], [6.608, 5.051, 21.141], [4.269, 2.19, 15.924], [3.653, 5.059, 17.182], [9.544, 9.68, 22.798], [8.024, 2.852, 16.028], [9.941, 1.904, 17.39], [0.485, 4.11, 12.501], [9.08, 6.13, 22.752], [10.088, 5.06, 17.322], [9.426, 4.549, 20.71], [7.578, 6.94, 16.419], [7.325, 0.916, 18.156], [9.119, -0.043, 15.78], [2.091, 0.471, 15.757]]}, "run_times": ["melt and quench of 2 cells with the learned potential PET-MAD, 64 runs (175 atoms): 2,248 to 10,662 s each on 4 vCPUs (AMD EPYC, Intel Xeon).", "r²SCAN relaxation, 127 runs (175 atoms): 218 to 2,602 s each on 16 vCPUs (AMD EPYC, Intel Xeon).", "HSE06 single point, 2 runs (175 atoms): 895 to 1,028 s each on 16 vCPUs (AMD EPYC)."]}